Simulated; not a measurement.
{"formula": "Pb2UO2(PO4)2", "space_group": "P-1", "property": "vacancy", "of": {"defect": "Pb vacancy", "charge": 0}, "method": {"name": "r²SCAN supercell, relaxed in a fixed cell", "program": "dft", "known_error": "In 25 pure metals the vacancy's energy was 0.3 eV from the measured one on average and up to 1.1 eV off, and five vacancies other than O's in compounds with a gap were 0.2 to 1.1 eV too low; no alloy or metallic compound was checked, and of magnetic compounds only two oxides, whose O vacancies were 0.3 and 0.9 eV too high."}, "notes": ["Only the neutral defect was calculated, though in a crystal with a gap a charged one may cost less.", "An element's sites are numbered in the order in which the structure lists them.", "The values leave out spin–orbit coupling.", "The remaining notes are on the crystal's structure and ground state.", "Where empty 5f levels set the gap, that in r²SCAN can be far narrower than a hybrid functional's, and we haven't tested it against measurement.", "With spin–orbit coupling a gap in r²SCAN is usually too narrow, so it needn't be nearer the real one than the gap without."], "values": {"formation_energy_with_its_atom_put_in_its_element_eV": null, "element_as": null, "change_of_net_moment_muB": null}, "structure": {"cell": {"a": 6.682, "b": 6.873, "c": 10.485, "alpha": 86.09, "beta": 78.15, "gamma": 81.61}, "sites": [["Pb", "2i", 0.233, 0.45, 0.2274], ["Pb", "2i", 0.2259, 0.7993, 0.548], ["U", "2i", 0.3856, 0.1164, 0.8395], ["P", "2i", 0.1329, 0.9663, 0.1823], ["P", "2i", 0.2208, 0.3165, 0.5501], ["O", "2i", 0.0345, 0.1399, 0.851], ["O", "2i", 0.0436, 0.1601, 0.2475], ["O", "2i", 0.0923, 0.1637, 0.5205], ["O", "2i", 0.0876, 0.4829, 0.6329], ["O", "2i", 0.2651, 0.8273, 0.2659], ["O", "2i", 0.2993, 0.0046, 0.0587], ["O", "2i", 0.3371, 0.413, 0.425], ["O", "2i", 0.3569, 0.3631, 0.8921], ["O", "2i", 0.3811, 0.2048, 0.6258], ["O", "2i", 0.4272, 0.8662, 0.7881]], "relaxed_in": "r²SCAN", "starting_structure": "a measured one from the Crystallography Open Database"}, "ground_state": {"method": "r²SCAN", "program": "dft", "energy_above_hull_meV_per_atom": 0, "magnetic_order": "none"}, "notes_on_the_results": {"notes": ["Its energy isn't settled. Of the 56 atoms over 5.1 Å away, it moves 1 by more than the 0.5 Å that is allowed. The largest such move is O's 0.66 Å, so the supercell may be too small for it, or the crystal unstable. In a supercell of 90 atoms that repeats every 10.3 Å, the calculation gave 6.28 eV for the vacancy on Pb1, against fcc Pb (space group Fm-3m). A lone vacancy's energy in this crystal may be very different, so nothing here counts as a value. A learned potential (PET-OMat) gave DFT its first guess. Eight further starting structures for DFT had a new bond between two of the vacancy's anions. Those gave no clearly lower form."]}, "run_times": {"this_property": ["The learned potential PET-OMat, relaxations of a supercell with a vacancy (89 atoms, 2 defect positions): 4.9 min on 16 vCPUs (Intel Xeon).", "r²SCAN relaxation in a fixed cell, 15 runs (6 k-points): from 53 s (90 atoms, 8 steps) to 2.9 min (89 atoms, 17 steps) on 16 vCPUs (AMD EPYC), summing to 28 min.", "r²SCAN single point, 33 runs: from 12 s (30 atoms, 36 k-points) to 60 s (89 atoms, 6 k-points, spin-polarised) on 16 vCPUs (AMD EPYC), summing to 27 min.", "r²SCAN single point (30 atoms, 18 k-points): 21 s on 4 vCPUs (AMD EPYC).", "Together these used 16 vCPU-hours.", "Its runs, timed or not, include those on the perfect crystal, but not any shared ones behind its element's energy."]}}